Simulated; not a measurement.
{"formula": "Pd5AgAs2", "space_group": "Immm", "property": "plasma frequency and Fermi velocity", "method": {"name": "r²SCAN", "program": "The DFT code and BoltzTraP2 26.3.1", "known_error": "In our tests on 28 metals, its plasma frequencies missed the measured ones by 13% in the median and were mostly too high, most of all in the magnets Fe and FeSn, at 1.7 and 2.6 times the measured."}, "notes": ["BoltzTraP2 interpolated the bands from 639 irreducible k-points. The sums over the Fermi surface are at 300 K, without spin–orbit coupling. The plasma frequency is Drude's, unscreened. All electrons are taken to have one mean free path λ, which isn't calculated. Correlations that make electrons heavier are left out."], "caution": "The crystal's structure or ground state is in some doubt; see the notes after the results.", "structure": {"cell": {"a": 3.74, "b": 6.003, "c": 11.81}, "sites": [["Pd", "2a", 0, 0, 0], ["Pd", "8l", 0, 0.2528, 0.3678], ["Ag", "2d", 0.5, 0, 0.5], ["As", "4i", 0, 0, 0.2061]], "relaxed_in": "r²SCAN", "starting_structure": "a calculated one from the Alexandria database"}, "values": {"plasma_frequency_eV": 4.1, "rms_fermi_velocity_1e5_m_per_s": 4.99, "resistivity_times_mean_free_path_1e-16_ohm_m2": 15.6, "lowest_plasma_frequency_eV": 3.61, "highest_plasma_frequency_eV": 4.57, "resistivity_times_mean_free_path_along_best_axis_1e-16_ohm_m2": 12.8, "resistivity_times_mean_free_path_along_worst_axis_1e-16_ohm_m2": 18.6}, "ground_state": {"method": "r²SCAN", "program": "dft", "energy_above_hull_meV_per_atom": 60, "magnetic_order": "none"}, "notes_on_the_results": {"notes": ["The plasma frequency is 4.57 eV along a, 4.05 along c and 3.61 along b, with a root mean square of 4.10. On their own k-mesh, these sums have 0.43 states per eV and atom at the Fermi level.", "The resistivity times λ is 12.8 × 10⁻¹⁶ Ω m² along a, 16.6 along c and 18.6 along b, with a harmonic mean of 15.6.", "The remaining notes are on the crystal's structure and ground state.", "The crystal's relaxation moved far from the starting structure."]}, "run_times": {"this_property": ["r²SCAN single point with band energies (8 atoms, 432 k-points, bands at 98 k-points): 28 s on 4 vCPUs (AMD EPYC).", "r²SCAN single point with band energies, 4 runs (8 atoms, 432 k-points): from 13 s (bands at 249 k-points) to 23 s (bands at 639 k-points) on 16 vCPUs (AMD EPYC), summing to 67 s.", "BoltzTraP2, band interpolation and Boltzmann transport, 3 runs (8 atoms, 6 bands): from 5 s (98 irreducible k-points) to 6 s (639 irreducible k-points) on 4 vCPUs (AMD EPYC), summing to 16 s.", "Together these used 21 vCPU-minutes."]}}